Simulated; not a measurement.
{"formula": "CsCaH2F", "space_group": "P4/mmm", "property": "spin–orbit splittings at the band edges", "method": {"name": "r²SCAN with spin–orbit coupling", "program": "dft", "known_error": "In our tests on 11 semiconductors with no atom heavier than tellurium, r²SCAN's split-off energies were typically 5% under the measured ones (in Carrier and Wei, arXiv:cond-mat/0403409), while its gaps are usually too narrow, and its spin splittings have had only one test against measurement (Sakano et al., arXiv:1205.3005)."}, "notes": ["The bands, and so the gap, were made self-consistent with spin–orbit coupling, with no atom moved.", "The crystal has an inversion, which with time reversal keeps every level twofold, so no band's spins are split.", "The remaining notes are on the crystal's structure and ground state.", "The gap in r²SCAN is typically 20 to 30% too narrow, by our tests."], "structure": {"cell": {"a": 4.587, "c": 4.519}, "sites": [["Cs", "1a", 0, 0, 0], ["Ca", "1d", 0.5, 0.5, 0.5], ["H", "2e", 0, 0.5, 0.5], ["F", "1c", 0.5, 0.5, 0]], "relaxed_in": "r²SCAN", "starting_structure": "a calculated one from the Alexandria database"}, "values": {"r²SCAN_gap_without_the_coupling_eV": 3.54, "r²SCAN_gap_with_the_coupling_eV": 3.51, "valence_top_at": "M", "conduction_bottom_at": "M", "valence_spin_splitting_meV": 0, "valence_spin_splitting_coefficient_α_eV_Å": 0, "conduction_spin_splitting_meV": 0, "conduction_spin_splitting_coefficient_α_eV_Å": 0}, "ground_state": {"method": "r²SCAN", "program": "dft", "energy_above_hull_meV_per_atom": 6, "magnetic_order": "none"}, "notes_on_the_results": {"notes": ["Without the coupling, neither edge is a threefold level that lies clear of the other bands, so no split-off energy is given."]}, "run_times": {"this_property": ["r²SCAN+SOC single point with band energies (5 atoms, 5×5×5 k-mesh, with a search for the band edges over many further k-points): 7 s on 16 vCPUs (Intel Xeon)."]}}